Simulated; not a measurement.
{"formula": "CoAuO2", "space_group": "P6_3/mmc", "property": "refractive index and optical absorption", "method": {"name": "r²SCAN+U by independent particles, moved to HSE06's gap, without excitons, local fields, phonons or spin–orbit coupling", "program": "dft", "known_error": "In our tests on 54 crystals with direct gaps over 1.2 eV, it missed the refractive index measured below the gap by 3% on average, while Abbe numbers were about a quarter too high, and absorption near the edge was often only half the measured."}, "notes": ["The onsets share the error of HSE06's gap. In our tests on eight compounds of Cr, Fe, Co or Ni without moments, HSE06's gap was always wider than the measured one, by 0.5 to 2.3 eV, about as much as it lay above plain r²SCAN's.", "Coordinates of k are in the reciprocal axes of the conventional cell.", "The remaining notes are on the crystal's structure and ground state.", "In a compound of low-spin Fe, Co or Ni without moments, the gap in r²SCAN+U can be too wide as well as too narrow.", "With spin–orbit coupling a gap in r²SCAN+U is usually too narrow, so it needn't be nearer the real one than the gap without."], "caution": "Some of these results are doubtful; see the notes after them.", "values": {"refractive_index_at_long_wavelengths": 3.27, "electronic_permittivity": 10.7, "refractive_index_at_589_nm": 4.23, "refractive_index_at_589_nm_by_polarisation": {"across c": 4.58, "along c": 3.45}, "birefringence_at_long_wavelengths": 0.462, "birefringence_at_589_nm": 1.129, "abbe_number": null, "onset_of_direct_absorption_at_1_per_μm_eV": 2.32, "onset_above_band_gap_eV": 0.9, "onset_of_direct_absorption_at_10_per_μm_eV": 2.32, "direct_absorption_at_589_nm_per_μm": 0, "efficiency_of_an_ideal_solar_cell_0.5_μm_thick_by_direct_absorption_percent": 8.7}, "structure": {"cell": {"a": 2.89, "c": 12.145}, "sites": [["Co", "2a", 0, 0, 0], ["Au", "2c", "1/3", "2/3", 0.25], ["O", "4f", "1/3", "2/3", 0.0783]], "relaxed_in": "r²SCAN+U (U = 2.3 eV on Co)", "starting_structure": "a calculated one from the Materials Project"}, "ground_state": {"method": "r²SCAN+U", "program": "dft", "energy_above_hull_meV_per_atom": 0, "magnetic_order": "none"}, "notes_on_the_results": {"notes": ["Every transition is moved up by 0.75 eV, which makes the least direct gap 2.32 eV, as in HSE06. The band gap in HSE06 is 1.42 eV, and without phonons nothing is absorbed between the two.", "The transition across r²SCAN+U's least direct gap, at a point near k = (0.38, 0.08, 0), is allowed: its Kane energy 2|p|²/m is 1.33 eV, as a mean over polarisations (2.0 across c and 0.00 along c).", "The polarisations' onsets lie close together: their spread, from where one reaches 1 per μm to where all do, is 0.08 eV.", "Up to 9 eV, the mean ε₂, smoothed by 0.1 eV, has peaks of 23 at 2.6 eV and 14 at 4.8 eV.", "The mean index rises by 1.2903 from 656 to 486 nm, for an Abbe number of 2.5, which doesn't count, since the crystal absorbs at or near those wavelengths.", "Sunlight (AM1.5G) offers 32.1 mA/cm² above the band gap of 1.42 eV, of which a film 500 nm thick on a mirror, with no reflection at its front, absorbs 8.7 by direct transitions. With only the radiative loss of a perfect absorber with that gap, a film's efficiency would be 8.7%. With so indirect a gap a real film also absorbs with a phonon's help, as silicon does, and could be far more efficient.", "Spin–orbit coupling, which is left out, narrows the least direct gap by 0.17 eV, and may move the onsets by as much.", "If this gap lies between the filled and the empty d levels of Co, HSE06 may overstate it, since in pyrite it sets such levels over 1 eV farther apart than GW does (Zhang and Jiang, 2021, Front. Chem. 9, 747972). The onsets would then be too high, and the index too low."]}, "run_times": {"this_property": ["HSE06 single point with band energies (8 atoms, 243 k-points, bands at 6 k-points): 17 s on 16 vCPUs (AMD EPYC).", "r²SCAN+U single point with independent-particle optics (8 atoms, 507 k-points, 80 bands, k·p interpolation between the k-points): 50 s on 4 vCPUs (AMD EPYC).", "r²SCAN+U single point with independent-particle optics (8 atoms, 507 k-points, 1 k-point for the optics, 22 empty bands): 16 s on 4 vCPUs (AMD EPYC).", "Together these used 8.9 vCPU-minutes."]}}